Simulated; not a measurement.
{"formula": "Ca3LaP2N", "space_group": "Immm", "property": "Seebeck coefficient against doping and temperature", "of": {"carriers": "electrons"}, "method": {"name": "Boltzmann equation at a constant relaxation time, on HSE06's bands with spin–orbit coupling, as our own script fitted them to its levels and r²SCAN's", "program": "The DFT code and BoltzTraP2 26.3.1", "known_error": "In our tests on 16 doped crystals with gaps under 1 eV in r²SCAN, it missed 66 measured coefficients by 20 μV/K in the median, and nine in ten by under 70."}, "notes": ["BoltzTraP2 interpolated the bands from 401 k-points that symmetry leaves distinct, and misses further points near the edges by about 1 meV.", "Each mass is that of one parabolic band with as many electrons and the same conductivity or Seebeck coefficient.", "The values without an axis are for grains of all orientations side by side.", "While one sign of carrier conducts, the coefficient depends on how the relaxation time changes with energy, and not on its length. The second set of values has scattering in proportion to the density of states, which in doped crystals missed measurements by more, nearly always falling short, and sometimes had the wrong sign.", "Doping only moves the Fermi level in the static crystal's bands, which is crude at 10²¹ per cm³. Phonon drag and polarons are left out, and whether the crystal can be so doped or so heated isn't calculated."], "caution": "Some of these results are doubtful; see the notes after them.", "values": {"net_doping_per_cm3": [1e+18, 1e+19, 1e+20, 1e+21], "seebeck_coefficient_microvolt_per_K": {"300 K": [-394, -204, -63, null], "600 K": [-484, -289, -117, null], "900 K": [-542, -346, -167, -84]}, "seebeck_coefficient_with_scattering_by_density_of_states_microvolt_per_K": {"300 K": [-340, -158, -36, null], "600 K": [-430, -236, -70, null], "900 K": [-479, -283, -102, 15]}, "seebeck_coefficient_by_axis_microvolt_per_K": {"a": {"300 K": [-396, -206, -63, null], "600 K": [-485, -290, -116, null], "900 K": [-541, -344, -163, -73]}, "b": {"300 K": [-382, -194, -61, null], "600 K": [-477, -283, -119, null], "900 K": [-551, -357, -190, -140]}, "c": {"300 K": [-395, -206, -66, null], "600 K": [-488, -293, -120, null], "900 K": [-542, -346, -163, -42]}}, "conductivity_over_relaxation_time_1e18_per_ohm_m_s": {"300 K": [0.078, 0.78, 7.3, null], "600 K": [0.074, 0.74, 6.8, null], "900 K": [0.068, 0.68, 6.3, 40]}, "conductivity_over_relaxation_time_by_axis_1e18_per_ohm_m_s": {"a": {"300 K": [0.16, 1.6, 15, null], "600 K": [0.16, 1.5, 14, null], "900 K": [0.14, 1.4, 13, 76]}, "b": {"300 K": [0.034, 0.32, 2.7, null], "600 K": [0.029, 0.29, 2.6, null], "900 K": [0.027, 0.27, 2.5, 27]}, "c": {"300 K": [0.04, 0.4, 3.8, null], "600 K": [0.039, 0.39, 3.7, null], "900 K": [0.036, 0.36, 3.3, 17]}}, "undoped_seebeck_coefficient_microvolt_per_K": {"900 K": -99}, "undoped_seebeck_coefficient_with_scattering_by_density_of_states_microvolt_per_K": {"900 K": -591}, "undoped_seebeck_coefficient_by_axis_microvolt_per_K": {"a": {"900 K": -793}, "b": {"900 K": 732}, "c": {"900 K": -811}}, "undoped_conductivity_over_relaxation_time_1e18_per_ohm_m_s": {"900 K": 0.0011}, "undoped_conductivity_over_relaxation_time_by_axis_1e18_per_ohm_m_s": {"a": {"900 K": 0.0015}, "b": {"900 K": 0.0015}, "c": {"900 K": 0.00036}}, "undoped_carriers_of_each_sign_per_cm3": {"900 K": 9400000000000000.0}, "fermi_level_above_the_conduction_band_bottom_eV": {"300 K": [-0.05, 0.02, 0.16, null], "600 K": [-0.16, -0.04, 0.14, null], "900 K": [-0.3, -0.11, 0.11, 0.48]}, "conductivity_mass_in_electron_masses": {"300 K": [0.36, 0.36, 0.39, null], "600 K": [0.38, 0.38, 0.41, null], "900 K": [0.41, 0.41, 0.45, 0.7]}, "seebeck_mass_in_electron_masses": {"300 K": [0.46, 0.46, 0.47, null], "600 K": [0.47, 0.47, 0.47, null], "900 K": [0.49, 0.49, 0.51, 0.98]}, "highest_power_factor_over_relaxation_time_1e10_W_per_m_K2_s": {"300 K": 4.1, "600 K": 14, "900 K": 28}, "doping_at_that_power_factor_per_cm3": {"300 K": 8e+20, "600 K": 9e+20, "900 K": 1e+21}, "seebeck_coefficient_at_that_power_factor_microvolt_per_K": {"300 K": -33, "600 K": -59, "900 K": -84}, "with_a_coefficient_of_at_least_100_microvolt_per_K": {"highest_power_factor_over_relaxation_time_1e10_W_per_m_K2_s": {"300 K": 3.7, "600 K": 9.7, "900 K": 21}, "doping_at_that_power_factor_per_cm3": {"300 K": 3e+19, "600 K": 7e+19, "900 K": 4e+20}, "seebeck_coefficient_at_that_power_factor_microvolt_per_K": {"300 K": -134, "600 K": -144, "900 K": -100}}, "gap_of_these_bands_eV": 1.41}, "structure": {"cell": {"a": 4.659, "b": 4.799, "c": 14.994}, "sites": [["Ca", "2a", 0, 0, 0], ["Ca", "4j", 0.5, 0, 0.1734], ["La", "2c", 0.5, 0.5, 0], ["P", "4j", 0.5, 0, 0.3631], ["N", "2b", 0, 0.5, 0.5]], "relaxed_in": "r²SCAN", "starting_structure": "a calculated one from the Alexandria database"}, "ground_state": {"method": "r²SCAN", "program": "dft", "energy_above_hull_meV_per_atom": 60, "magnetic_order": "none"}, "notes_on_the_results": {"notes": ["The bands are r²SCAN's, corrected by a fit to HSE06's own levels at 48 k-points. Near the edges the fit misses a point that is left out of it by about 7 meV, on average.", "The bands have a gap of 1.41 eV, against a gap of 0.90 eV in r²SCAN with spin–orbit coupling. HSE06 places f bands only roughly, so these results would be unreliable if the narrow f bands of La lay near a band edge, which this calculation doesn't tell.", "Within 0.3 eV of their bottom, the conduction bands have minima at the zone-boundary point k = (0, 0, 1) (one valley). Here k is in the reciprocal axes of the conventional cell. Near the valence band's top the fit misses one of HSE06's own levels by 28 meV. Valleys with a barrier of under 15 meV between them count as one.", "The undoped values hang on the gap, and the coefficient above all on the assumption that electrons and holes have the same relaxation time. At 900 K they hold only for a perfect crystal, since a real one's defects can outnumber so few carriers. At 300 and 600 K the gap is too wide for the sums to give them.", "A null Seebeck coefficient at one doping is where the Fermi level would lie over 0.5 eV beyond the gap, which wasn't calculated.", "The highest power factor is sought among the dopings of 10¹⁷ to 10²¹ per cm³ that give the coefficient the carriers' own sign, and leave the Fermi level within 0.5 eV of the gap. At 300, 600 and 900 K it is still rising at one of those limits. At 300, 600 and 900 K its coefficient is under 100 μV/K in size, so the carriers' own conduction of heat would leave a poor thermoelectric.", "The remaining notes are on the crystal's structure and ground state.", "At its size, the gap in r²SCAN is typically 20 to 40% too narrow, by our tests, and can be under half the real one."]}, "run_times": {"this_property": ["r²SCAN+SOC single point with band energies, 8 runs (7 atoms, 144 k-points): from 5 s (bands at 11 k-points) to 24 s (bands at 48 k-points) on 16 vCPUs, summing to 1.7 min.", "Gaussian-process model of a hybrid's correction to the bands, 3 runs: 1 s each on 4 vCPUs (Intel Xeon), summing to 3 s.", "HSE06+SOC single point with band energies, 2 runs (7 atoms, 64 k-points, light settings): 34 s (bands at 18 k-points) and 1.9 min (bands at 13 k-points) on 16 vCPUs.", "BoltzTraP2, band interpolation and Boltzmann transport (7 atoms, 9 bands, 401 irreducible k-points): 12 s on 4 vCPUs (Intel Xeon).", "BoltzTraP2, band interpolation and search for valleys (7 atoms, 9 bands, 401 irreducible k-points): 9 s on 4 vCPUs (Intel Xeon).", "Together these used 69 vCPU-minutes."]}}